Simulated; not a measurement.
{"formula": "La2P3N7", "space_group": "C2/c", "property": "spin–orbit splittings at the band edges", "method": {"name": "r²SCAN with spin–orbit coupling", "program": "dft", "known_error": "In our tests on 11 semiconductors with no atom heavier than tellurium, r²SCAN's split-off energies were typically 5% under the measured ones (in Carrier and Wei, arXiv:cond-mat/0403409), while its gaps are usually too narrow, and its spin splittings have had only one test against measurement (Sakano et al., arXiv:1205.3005)."}, "notes": ["The bands, and so the gap, were made self-consistent with spin–orbit coupling, with no atom moved.", "The crystal has an inversion, which with time reversal keeps every level twofold, so no band's spins are split.", "Coordinates of k are in the reciprocal axes of the conventional cell.", "The remaining notes are on the crystal's structure and ground state.", "The gap in r²SCAN is typically 20 to 30% too narrow, by our tests."], "structure": {"cell": {"a": 7.851, "b": 10.39, "c": 7.82, "beta": 111.1}, "sites": [["La", "8f", 0.2264, 0.042, 0.4787], ["P", "4e", 0, 0.7436, 0.25], ["P", "8f", 0.1145, 0.273, 0.1338], ["N", "4e", 0, 0.3445, 0.25], ["N", "8f", 0.0293, 0.3472, 0.9303], ["N", "8f", 0.107, 0.1212, 0.1336], ["N", "8f", 0.177, 0.163, 0.7713]], "relaxed_in": "r²SCAN", "starting_structure": "a guess, made by putting other elements into another crystal's structure, and relaxing or resizing it with learned potentials"}, "values": {"r²SCAN_gap_without_the_coupling_eV": 3.16, "r²SCAN_gap_with_the_coupling_eV": 3.16, "valence_top_at": "zone-boundary point k = (0, 1, 0)", "conduction_bottom_at": "near k = (0, 0, 0.33)", "valence_spin_splitting_meV": 0, "valence_spin_splitting_coefficient_α_eV_Å": 0, "conduction_spin_splitting_meV": 0, "conduction_spin_splitting_coefficient_α_eV_Å": 0}, "ground_state": {"method": "r²SCAN", "program": "dft", "energy_above_hull_meV_per_atom": 0, "magnetic_order": "none"}, "notes_on_the_results": {"notes": ["Without the coupling, neither edge is a threefold level that lies clear of the other bands, so no split-off energy is given."]}, "run_times": {"this_property": ["r²SCAN+SOC single point with band energies (24 atoms, 36 k-points, with a search for the band edges over many further k-points): 19 s on 16 vCPUs (AMD EPYC)."]}}